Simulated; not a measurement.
{"stack_from_the_bottom_up": "Rh(001) | about 7.5 F atoms per nm² | Rh(001)", "subject": "The electrical resistance and the adhesion of a join that holds foreign atoms, such as an etch, a precursor or the air leaves, as at the floor of a via in a chip's wiring.", "series": ["Conductors on both sides of about 7.5 F atoms per nm² (what changes is the conductor)", "About 7.5 foreign atoms per nm² between two crystals of Rh(001) (what changes is their element)"], "method": {"structure": "Plane-wave PAW r²SCAN in our DFT code, at 0 K, with a smooth cutoff centred on 570 eV and no spin–orbit coupling. The slab has 80 atoms and 58 Å², with vacuum beyond it and a dipole correction. Its crystals share one plane lattice, at which each bulk was relaxed along the normal. Each lead's outer planes keep that bulk's spacing, and the upper ones move as one block. The rest was relaxed with 16 k-points in the plane and 0.2 eV of Gaussian smearing, without spin.", "search": "The learned potentials PET-MAD-XS and PET-MAD proposed forms, in 1,395 relaxations and short anneals. Those varied each crystal's translation and twin, the foreign atoms' places, and the number of each lead's atoms at its face (by whole formula units), which come from or go to its bulk. 4 of 4 independent searches ended within 0.01 J/m² of PET-MAD's lowest. r²SCAN relaxed 12 forms, and the lowest that kept both leads' crystals whole is given, whose start PET-MAD had put 0.05 J/m² over its own. The faces, their orientation and the repeat were chosen, and the foreign atoms were kept at the join and from forming a gas's molecules, so their loss wasn't tried.", "resistance": "Landauer transmission at zero bias between two semi-infinite perfect crystals, from plane-wave PAW DFT in our DFT code, in r²SCAN, PBEsol and LAK (the meta-GGA of Lebeda, Aschebrock and Kümmel), all on one structure. The junction's potential comes from a slab of 176 atoms, with about 15 Å or more of each crystal, k-points that span 38 Å or more, a Gaussian smearing of 0.1 eV and no search for lower electronic states. Each crystal's potential comes from a bulk run of its own. The plane waves fade out smoothly around 570 eV in r²SCAN, 510 eV in PBEsol and 570 eV in LAK. The conductance per area, G, is averaged over the electrons' energies at 300 K, with the atoms at rest, and is summed over 74 inequivalent k-points in r²SCAN, on a fixed mesh of 12×12. With G₁ and G₂ the perfect crystals' ballistic conductances, the specific resistance is 1/G − (1/G₁ + 1/G₂)/2, a formula that takes the arriving electrons' directions to be randomised. 1 fΩ m² is 10⁻¹⁵ Ω m².", "adhesion": "The work of separation is the least that was found for a cut at the join, with the foreign atoms free to take any place on either face, so a fast crack may need more. The leads' atoms only relax after each such move, though that can rebuild a face. None comes from or goes to the bulk on parting, so the faces keep any vacancies of the join. The potentials relaxed 695 partings, and r²SCAN their best 6. Those came from two independent searches, whose works differed by 0.02 J/m² (0.6%). They tried other places for the foreign atoms only in cuts that ran among them or within about a plane of the nearest, though then from any depth, and only relaxed the other cuts. Each half keeps the stack's plane lattice, and was shaken and relaxed by r²SCAN, with no other search for reconstructions. The energies are single points with 30 k-points and 0.15 eV of smearing, extrapolated to none, each with a search for lower electronic states, which tries other magnetic orders in r²SCAN only. PBEsol and RPBE use r²SCAN's structures, scaled evenly to their own mean volume of the two leads."}, "checks_and_errors": {"resistance": "This method missed its lab check. On sharp joins of 27 pairs of elemental metals, the main method differed from the resistances measured in cold, mostly sputtered multilayers by a factor of 1.8 on average, with 16 too high, and several off by over threefold. A magnet counted by a quarter of the sum of its two spins' resistances. Without the 4 pairs that mix most in those samples the mean factor was 1.6. Where two pairs' measurements differ by over 75%, it ordered them rightly 83% of the time. Through a layer of h-BN it was many orders of magnitude under the one measurement, whose transferred sheet may not have been in clean contact. We found no usable measurement for a conducting liner, a residue or a compound's join. As a second code, SIESTA with TBtrans repeated 88 of our smaller junctions in PBEsol, on the same structures and by the same formula. Of those, 53 had a liner or residue, and 81 were drawn at random. It gave no result on 2 more. It hadn't finished 2 more. Our DFT code's whole resistance differed from SIESTA's by a median 1.9%, and by at most 17%.", "adhesion": "Works of adhesion missed our lab check, on 12 similar pairs, nearly all with Cu. Clean cells at 0 K differed from the measurements, most of which were made hot, by 99% of their size on average (10 too high).", "our_tests_of_these_stacks": "In 12 stacks, longer leads with refined k-points moved the resistance by under 4%, but by 9% through graphene. In eight, denser k-points moved the work by under 1%. The structure is far less sure. Nearly tied forms have differed twofold in resistance. In ten such joins a repeat of 1.6 to 2 times the area, with nearly the same amount, changed the resistance by a median 11% and by up to 33%. It changed the work by a median 11% and by up to 43%, except that the weakest join's doubled. Those changes include any misses of the searches. In 12 drawn at random, a search of twice the effort from another seed ended over 0.01 J/m² lower twice and higher twice, by up to 0.09 J/m² (about 4% of a typical work). ", "limits": "A join with foreign atoms is in the lowest form that was found with the conductors' faces free to rearrange, and not as a process would leave it. Leads of one conductor are aligned or twinned, so their clean join has no ordinary grain boundary and little or no resistance, whereas two conductors' has its own. The repeat is too small for wide islands. Semilocal functionals can make an oxide or a halide conduct too well."}, "layers_in_r²SCAN": {"lower Rh": {"crystal": "fcc", "surface_cells": 8, "principal_strains_in_the_plane_percent": [0.0, 0.0], "strain_along_the_normal_percent": 0.0}, "F": {"atoms": {"F": 4}, "atoms_per_nm2": 6.9, "range_of_their_heights_A": 2.8}, "upper Rh": {"crystal": "fcc", "surface_cells": 8, "principal_strains_in_the_plane_percent": [0.0, 0.0], "strain_along_the_normal_percent": 0.0, "least_angle_between_its_closest_rows_and_those_of_the_crystal_below_deg": 0}, "the_conductor's_atoms_at_the_join_beyond_two_perfect_faces": -4}, "resistance": {"by_method": {"r²SCAN": {"specific_resistance_fOhm_m2": 0.378, "conductance_per_fOhm_m2": 1.25, "perfect_crystal's_ballistic_conductance_per_fOhm_m2": 2.37, "percent_of_channels_reflected": 47.2, "change_in_the_resistance_on_every_other_k_point_percent": -1.7}, "PBEsol": {"specific_resistance_fOhm_m2": 0.376, "conductance_per_fOhm_m2": 1.248, "perfect_crystal's_ballistic_conductance_per_fOhm_m2": 2.35, "percent_of_channels_reflected": 47.0, "change_in_the_resistance_on_every_other_k_point_percent": -0.9}, "LAK": {"specific_resistance_fOhm_m2": 0.37, "conductance_per_fOhm_m2": 1.273, "perfect_crystal's_ballistic_conductance_per_fOhm_m2": 2.41, "percent_of_channels_reflected": 47.1, "change_in_the_resistance_on_every_other_k_point_percent": -1.5}}, "range_across_methods_as_percent_of_their_mean": 2.0, "what_it_adds_to_a_via_of_10_by_10_nm_in_r²SCAN_ohm": 3.78}, "adhesion": {"the weakest cut": {"work_of_separation_J_m2": {"r²SCAN": 2.63, "PBEsol": 2.79, "RPBE": 1.67}, "F_atoms_on_each_half": {"lower": 2, "upper": 2}, "outer_layers_of_each_relaxed_half_ending_at_its_face": {"lower": "8 Rh / 6 Rh / 2 F", "upper": "8 Rh / 6 Rh / 2 F"}, "work_functions_of_the_parted_faces_in_r²SCAN_eV": {"lower half": 5.75, "upper half": 5.84}}}, "other_low_forms": [{"r²SCAN_energy_over_the_given_form_J_m2": 0.031, "r²SCAN_specific_resistance_fOhm_m2": 0.347}, {"r²SCAN_energy_over_the_given_form_J_m2": 0.055, "the_conductor's_atoms_at_the_join_beyond_two_perfect_faces": -3, "r²SCAN_specific_resistance_fOhm_m2": 0.316}], "with_copper_for_comparison": {"Cu(111) | about 7.5 F atoms per nm² | Cu(111)": {"specific_resistance_fOhm_m2": {"r²SCAN": 1.11, "PBEsol": 1.05, "LAK": 1.14}, "work_of_separation_J_m2": {"r²SCAN": 1.47, "PBEsol": 1.47, "RPBE": 0.62}, "notes": ["On parting, 1 Cu of the leads moved by over 1 Å (up to 2.7), and the work includes whatever that rebuilding gains."]}}, "bonds_and_charges_in_r²SCAN": {"F": {"its_atoms": {"F": {"atoms": 4, "mean_bader_charge_e": -0.61, "mean_hirshfeld_moment_muB": 0.0}}, "their_neighbours": {"F-F": {"shortest_A": 2.29}, "F-Rh": {"shortest_A": 2.01, "within_2.39_A": {"for_each_atom": 2.0, "mean_A": 2.05}}}, "the_leads'_atoms_within_its_range_of_heights": {"Rh": {"atoms": 12, "mean_bader_charge_e": 0.11, "mean_hirshfeld_moment_muB": 0.0}}, "the_leads'_atoms_that_it_touches_beyond_that_range": {"Rh": {"atoms": 4, "mean_bader_charge_e": 0.22, "mean_hirshfeld_moment_muB": 0.0}}}, "the leads' deeper relaxed planes": {"lower Rh": {"Rh": {"atoms": 14, "mean_bader_charge_e": 0.01, "mean_hirshfeld_moment_muB": -0.03}}, "upper Rh": {"Rh": {"atoms": 14, "mean_bader_charge_e": 0.01, "mean_hirshfeld_moment_muB": 0.03}}}, "net_bader_charge_e_per_nm2": {"F": -4.2}}, "notes": ["From the bottom up, the repeat's layers of atoms around the F are 8 Rh / 8 Rh / 6 Rh + 1 F / 2 F / 6 Rh + 1 F / 8 Rh / 8 Rh, with 1.9, 1.8, 1.0, 1.0, 1.8 and 1.9 Å between their mean heights. The plane there that the fewest bonds between the leads' atoms cross has 56% as many as in the lower crystal, counting a bond as fading from 2.77 to 3.09 Å.", "r²SCAN found moments of up to 0.4 μB in the stack, 0.8 μB in the lower half and 0.7 μB in the upper half, counting the slab's far faces. The other methods' single points lost them, so those moments may be an artefact of r²SCAN."], "structure": {"about": "The relaxed slab. Its first 16 atoms and its next 16 are perfect crystal, which the lower and the upper lead continue.", "cell_A": [[7.6016, 0.0, 0.0], [0.0, 7.6016, 0.0], [0.0, 0.0, 31.0]], "atoms_A": [["Rh", 0.0, 0.0, 8.4], ["Rh", 1.9, 1.9, 8.4], ["Rh", 3.801, 3.801, 8.4], ["Rh", 5.701, 5.701, 8.4], ["Rh", 1.9, 5.701, 8.4], ["Rh", 3.801, 0.0, 8.4], ["Rh", 5.701, 1.9, 8.4], ["Rh", 0.0, 3.801, 8.4], ["Rh", 5.701, 0.0, 6.5], ["Rh", 0.0, 1.9, 6.5], ["Rh", 1.9, 3.801, 6.5], ["Rh", 3.801, 5.701, 6.5], ["Rh", 0.0, 5.701, 6.5], ["Rh", 1.9, 0.0, 6.5], ["Rh", 3.801, 1.9, 6.5], ["Rh", 5.701, 3.801, 6.5], ["Rh", 1.967, 0.073, 21.714], ["Rh", 3.867, 1.973, 21.714], ["Rh", 5.767, 3.873, 21.714], ["Rh", 0.066, 5.774, 21.714], ["Rh", 3.867, 5.774, 21.714], ["Rh", 5.767, 0.073, 21.714], ["Rh", 0.066, 1.973, 21.714], ["Rh", 1.967, 3.873, 21.714], ["Rh", 3.867, 0.073, 23.614], ["Rh", 5.767, 1.973, 23.614], ["Rh", 0.066, 3.873, 23.614], ["Rh", 1.967, 5.774, 23.614], ["Rh", 5.767, 5.774, 23.614], ["Rh", 0.066, 0.073, 23.614], ["Rh", 1.967, 1.973, 23.614], ["Rh", 3.867, 3.873, 23.614], ["Rh", 5.738, 3.818, 14.112], ["Rh", 1.894, 3.809, 14.098], ["Rh", 1.969, 7.539, 14.041], ["Rh", 0.04, 5.637, 14.09], ["Rh", 3.772, 1.969, 14.097], ["Rh", 3.807, 5.634, 14.028], ["Rh", 3.79, 0.005, 12.193], ["Rh", 5.637, 1.959, 12.187], ["Rh", 0.006, 3.781, 12.222], ["Rh", 1.903, 5.683, 12.181], ["Rh", 5.714, 5.677, 12.172], ["Rh", 0.049, 7.541, 12.197], ["Rh", 1.903, 1.903, 12.213], ["Rh", 3.791, 3.802, 12.179], ["Rh", 1.883, 0.008, 10.287], ["Rh", 3.802, 1.891, 10.28], ["Rh", 5.708, 3.782, 10.282], ["Rh", -0.007, 5.701, 10.283], ["Rh", 3.797, 5.705, 10.295], ["Rh", 5.698, 0.002, 10.312], ["Rh", 0.01, 1.914, 10.311], ["Rh", 1.9, 3.798, 10.281], ["Rh", 3.799, 0.136, 16.073], ["Rh", 5.728, 2.037, 16.024], ["Rh", 0.029, 3.856, 16.002], ["Rh", 1.996, 5.706, 16.017], ["Rh", 1.961, 2.04, 16.086], ["Rh", 3.873, 3.866, 16.016], ["Rh", 5.719, 0.134, 17.917], ["Rh", 0.053, 1.997, 17.942], ["Rh", 1.976, 3.873, 17.935], ["Rh", 3.865, 5.771, 17.901], ["Rh", 0.13, 5.715, 17.927], ["Rh", 1.978, 0.067, 17.921], ["Rh", 3.865, 1.991, 17.933], ["Rh", 5.761, 3.893, 17.892], ["Rh", 0.07, 0.07, 19.802], ["Rh", 1.97, 1.969, 19.819], ["Rh", 3.867, 3.876, 19.833], ["Rh", 5.757, 5.76, 19.803], ["Rh", 1.966, 5.783, 19.834], ["Rh", 3.884, 0.065, 19.827], ["Rh", 5.774, 1.973, 19.831], ["Rh", 0.059, 3.892, 19.832], ["F", 0.56, 0.862, 15.261], ["F", 5.207, 6.812, 14.853], ["F", 6.524, 0.891, 13.659], ["F", 6.845, 6.783, 16.455]]}, "run_times": ["r²SCAN relaxation of a bulk crystal, in our DFT code (1 atoms): 12 s on 16 vCPUs (AMD EPYC).", "r²SCAN relaxation of the bulk crystals on their common plane lattice, in our DFT code (1 atoms): 20 s on 16 vCPUs (AMD EPYC).", "search for the stack's forms with the learned potentials PET-MAD-XS and PET-MAD, 4 runs (81 atoms): 1,794 to 2,498 s each on 16 vCPUs (AMD EPYC).", "r²SCAN relaxation of the stack, in our DFT code, 12 runs (80 to 83 atoms): 261 to 1,075 s each on 16 vCPUs (AMD EPYC, Intel Xeon, Intel Xeon Platinum 8488C).", "r²SCAN single point of a strained bulk crystal, in our DFT code (1 atoms): 44 s on 16 vCPUs (Intel Xeon).", "r²SCAN single point, in our DFT code, 7 runs (40 to 81 atoms): 1,401 to 6,051 s each on 16 vCPUs (AMD EPYC, Intel Xeon, Intel Xeon 6975P-C).", "search for the weakest cut with the learned potentials PET-MAD-XS and PET-MAD, 2 runs (80 atoms): 142 to 202 s each on 16 vCPUs (AMD EPYC, Intel Xeon).", "r²SCAN relaxation of one of the parted halves, in our DFT code, 14 runs (39 to 41 atoms): 106 to 864 s each on 16 vCPUs (AMD EPYC, Intel Xeon, Intel Xeon 6975P-C, Intel Xeon Platinum 8488C).", "PBEsol relaxation of a bulk crystal, in our DFT code (1 atoms): 8 s on 16 vCPUs (AMD EPYC).", "PBEsol single point, in our DFT code, 2 runs (40 atoms): 279 to 280 s each on 16 vCPUs (AMD EPYC 9755, Intel Xeon 6975P-C).", "RPBE relaxation of a bulk crystal, in our DFT code (1 atoms): 9 s on 16 vCPUs (AMD EPYC).", "RPBE single point, in our DFT code, 2 runs (40 atoms): 302 to 321 s each on 16 vCPUs (Intel Xeon 6975P-C).", "PBEsol single point, in our DFT code (80 atoms): 411 s on 32 vCPUs (AMD EPYC).", "RPBE single point, in our DFT code (80 atoms): 342 s on 32 vCPUs (AMD EPYC 9755).", "r²SCAN transmission in our DFT code, 2 runs (176 atoms): 962 to 2,225 s each on 32 vCPUs (AMD EPYC, Intel Xeon).", "PBEsol transmission in our DFT code (176 atoms): 909 s on 32 vCPUs (Intel Xeon).", "LAK transmission in our DFT code (176 atoms): 98 s on one H100.", "r²SCAN transmission in our DFT code (177 atoms): 141 s on one H100."]}